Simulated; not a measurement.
{"formula": "YPd3Ge2", "space_group": "C2/m", "property": "orbital make-up of the electronic states", "method": {"name": "r²SCAN, with Löwdin's projections of the states", "program": "our DFT code", "known_error": "In our tests on 61 crystals, our DFT code and VASP agreed within 0.05 eV on a centre and 1 point on a share nine times in ten, but another choice of orbitals often changes a share by 10 to 60% of itself, and typically moves a centre by 0.1 eV, or by 0.3 for an early metal's d and 0.7 for a metal's p."}, "notes": ["Our DFT code projects the states on free atoms' orbitals, made orthogonal by Löwdin's method, and our own script averages over energy, so counts and shares are approximate.", "A shell's centre is the mean energy of the middle 80% of its filled states, over all its element's atoms, and its marks are the means around their 10% and 90% points. Its count includes its share of the bonds, so a formally empty shell has one too.", "Energies are from the Fermi level, and states are counted down to −12 eV, or −17 for Y 4d, Ge 4s and Ge 4p. A shell may have gaps between its marks, so its centre is a mean and needn't be a level. Weight in a distant band can pull a mark far out, and the centre too.", "Densities of states are of both spins, and are converged to about 5%, except beside narrow peaks and in dips. Those at the Fermi level are averaged over about 0.1 eV, so beside a steep edge they take in its tail.", "The rest of the states lies in shells that aren't named, such as most elements' outer s, or in no orbital, as between the atoms. Most metals' empty p shells aren't projected on, so their neighbours' counts and shares take in part of that weight.", "The d shell of Y is wide enough to take in part of the neighbours' states, so its weight in the filled states and at the Fermi level can be too high."], "values": {"filled_shells": {"Y 4d": {"electrons_per_atom": 2.0, "centre_eV": -2.63, "lower_mark_eV": -7.5, "upper_mark_eV": -0.4}, "Pd 4d": {"electrons_per_atom": 9.3, "centre_eV": -3.56, "lower_mark_eV": -5.3, "upper_mark_eV": -1.9}, "Ge 4s": {"electrons_per_atom": 1.4, "centre_eV": -9.21, "lower_mark_eV": -10.6, "upper_mark_eV": -3.1}, "Ge 4p": {"electrons_per_atom": 2.9, "centre_eV": -3.54, "lower_mark_eV": -5.9, "upper_mark_eV": -0.6}}, "states_at_the_fermi_level_per_eV_per_atom": 0.45, "mean_states_per_eV_per_atom_in_ranges_from_the_fermi_level": {"−1.5 to 0 eV": 0.47, "−0.3 to 0 eV": 0.44, "0 to 0.3 eV": 0.42, "0 to 1.5 eV": 0.37}, "shares_at_the_fermi_level_percent": {"Ge 4p": 34, "Pd 4d": 33, "Y 4d": 22, "Ge 4s": 2, "the rest": 7}, "states_at_the_fermi_level_per_eV_per_atom_of_its_element": {"Y 4d": 0.61, "Pd 4d": 0.3, "Ge 4s": 0.034, "Ge 4p": 0.47}}, "structure": {"cell": {"a": 16.598, "b": 4.017, "c": 9.955, "beta": 108.13}, "sites": [["Y", "2a", 0, 0, 0], ["Y", "4i", 0.1539, 0, 0.6958], ["Pd", "2d", 0, 0.5, 0.5], ["Pd", "4i", 0.0405, 0, 0.3297], ["Pd", "4i", 0.2185, 0, 0.3912], ["Pd", "4i", 0.3194, 0, 0.0369], ["Pd", "4i", 0.3803, 0, 0.8042], ["Ge", "4i", 0.1982, 0, 0.1319], ["Ge", "4i", 0.3627, 0, 0.5461], ["Ge", "4i", 0.4603, 0, 0.2174]], "relaxed_in": "r²SCAN", "starting_structure": "a calculated one from the Alexandria database"}, "ground_state": {"method": "r²SCAN", "program": "our DFT code", "energy_above_hull_meV_per_atom": 0, "magnetic_order": "none"}, "notes_on_the_results": {"notes": ["Within 1.5 eV of the Fermi level the density of states, per eV and atom and averaged over about 0.1 eV, is highest (0.50) at −0.85 eV. Within 1.5 eV of the Fermi level it is lowest (0.28) at the upper end of that range."]}, "run_times": {"this_property": ["Our DFT code, r²SCAN single point with density of states (18 atoms, 324 k-points, 2,023-point k-mesh for the density of states): 2.0 min on 16 vCPUs (AMD EPYC)."]}}